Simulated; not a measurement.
{"formula": "BiNiRhO6", "space_group": "P4_2nm", "property": "altermagnetism and spin splitting", "method": {"name": "r²SCAN+U (U = 2.4 eV on Ni)", "program": "dft", "known_error": "Its classing of a given order agreed with a second analysis for all 137 antiferromagnets in our tests, so it is as sure as the calculated order and structure."}, "notes": ["In the calculated order, spins are parallel out to 3.20 Å, and opposed in half of the Ni–Rh pairs at 3.64 Å and in all of the Ni–Ni pairs at 4.66 Å. The real crystal's pattern can be another.", "The values leave out spin–orbit coupling.", "The remaining notes are on the crystal's structure and ground state.", "The magnetic orders were compared without spin–orbit coupling, which is strong on Rh, and can change which is lowest.", "r²SCAN+U can choose the wrong magnetic order, or give one to a crystal that really has none."], "caution": "The crystal's structure or ground state is in some doubt; see the notes after the results.", "values": {"is_altermagnet": false, "largest_spin_moment_within_a_sphere_μB": 1.65, "best_other_order_less_best_altermagnet_meV_per_magnetic_atom": -22}, "structure": {"cell": {"a": 4.659, "c": 9.504}, "sites": [["Bi", "2a", 0, 0, 0], ["Ni", "2a", 0, 0, 0.3312], ["Rh", "2a", 0, 0, 0.6675], ["O", "4c", 0.1818, 0.1818, 0.5024], ["O", "4c", 0.1952, 0.1952, 0.8199], ["O", "4c", 0.207, 0.207, 0.1712]], "relaxed_in": "r²SCAN+U (U = 2.4 eV on Ni)", "starting_structure": "a calculated one from the Alexandria database"}, "ground_state": {"method": "r²SCAN+U", "program": "dft", "energy_above_hull_meV_per_atom": 55, "magnetic_order": "antiferromagnetic"}, "notes_on_the_results": {"notes": ["It isn't an altermagnet, since a translation takes one spin's atoms to the other's, which makes the two spins' bands the same at every k-point. Of the orders that were searched, the best altermagnet lies 22 meV per Ni or Rh atom higher. That compares the best order of each sort on the structure and k-points of the search's rougher runs, and so leaves out what each gains by relaxing.", "The remaining notes are on the crystal's structure and ground state.", "The ground state's band edges weren't searched for again with spin–orbit coupling, so its gap with that may be too wide.", "The crystal has moments on Rh, which has no U, and in our tests on such compounds the gap in r²SCAN+U was typically a third of HSE06's."]}}